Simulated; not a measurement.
{"formula": "NaOsF6", "space_group": "Fm-3m", "property": "electric field gradients and quadrupole couplings", "method": {"name": "r²SCAN", "program": "dft", "known_error": "In our tests on 74 crystals, none a known magnet or with a U, 83 quadrupole couplings lay typically 10% from the measured ones, but small ones can be far off, and in four salts with nearly degenerate d orbitals Fe's Mössbauer splittings were mostly 1.6 to 3 times too large."}, "notes": ["The gradients are for atoms at rest. Vzz is the tensor's principal value of largest size.", "Spin–orbit coupling is left out, which can move the gradients at and beside Os. In our tests it moved some heavy elements' by next to nothing, and Bi's in Bi₂Se₃ by over half.", "The gradients are those of the magnetic state, whose order, uneven filling of the orbitals or slight distortion can give a site a gradient or an asymmetry that the structure's symmetry forbids. Where it makes a site's atoms differ, the largest is given.", "The remaining notes are on the crystal's structure and ground state.", "With spin–orbit coupling a gap in r²SCAN is usually too narrow, so it needn't be nearer the real one than the gap without.", "The magnetic orders were compared without spin–orbit coupling, which is strong on Os, and can change which is lowest.", "r²SCAN can choose the wrong magnetic order, or give one to a crystal that really has none."], "caution": "The crystal's structure or ground state is in some doubt; see the notes after the results.", "structure": {"cell": {"a": 8.307}, "sites": [["Na", "4a", 0, 0, 0], ["Os", "4b", 0.5, 0.5, 0.5], ["F", "24e", 0.273, 0, 0]], "relaxed_in": "r²SCAN", "starting_structure": "a calculated one, made by putting other elements into a structure from the Materials Project or the Crystallography Open Database and relaxing it with the learned potential PET-OMat"}, "values": {"sites": {"Na": {"Vzz_1e21_V_per_m2": 0.0}, "Os": {"Vzz_1e21_V_per_m2": null}, "F": {"Vzz_1e21_V_per_m2": 14.5, "asymmetry": 0.0, "Vzz_axis": "along ⟨100⟩ (towards a neighbouring Os)"}}}, "ground_state": {"method": "r²SCAN", "program": "dft", "energy_above_hull_meV_per_atom": 7, "magnetic_order": "antiferromagnetic"}, "notes_on_the_results": {"notes": ["In 10²¹ V/m², Vzz comes out as −0.01 (asymmetry 0.00) at Os. That isn't given as a value, since this run lacks the harder PAW data that we use for that element.", "Among the atoms of F, Vzz lies along 3 different directions.", "By Löwdin's projections, F's p orbital along the axis of Vzz holds 1.72 electrons, and the two across it 1.92 each on average. These counts move charge from anions to cations, so they compare only between sites with like neighbours, and to about 0.03 electron. In our tests an imbalance of under 0.2 electron followed the gradient poorly.", "The remaining notes are on the crystal's structure and ground state.", "The crystal lies 7 meV per atom above another structure of this formula, one built by analogy with a form of LiOsF₆, in space group R-3.", "Without a U, the gap in r²SCAN of a compound with moments on an open d shell can be several times too narrow."]}, "run_times": {"this_property": ["r²SCAN single point with electric field gradients (16 atoms, 216 k-points, spin-polarised): 16 s on 16 vCPUs (Intel Xeon).", "r²SCAN single point (16 atoms, 216 k-points, spin-polarised): 26 s on 16 vCPUs (Intel Xeon).", "Together these used 11 vCPU-minutes."]}}